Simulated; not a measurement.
{"formula": "Ba4Cu3TiO9", "space_group": "Pm-3n", "property": "altermagnetism and spin splitting", "method": {"name": "r²SCAN+U (U = 3 eV on Cu and 1.4 eV on Ti)", "program": "dft", "known_error": "Its classing of a given order agreed with a second analysis for all 137 antiferromagnets in our tests, and r²SCAN overstated the largest splitting by 40% in the one metal that we set against photoemission (Yang et al., arXiv:2405.12575)."}, "notes": ["These values belong to the calculated collinear order, which may well not be the real one, and another order would have others.", "In the calculated order, spins are opposed in all of the Cu–Cu pairs at 3.95 Å and in none at 5.58 Å. The real crystal's pattern can be another.", "The remaining notes are on the crystal's structure and ground state.", "In our tests on ten oxides and oxychlorides of divalent Cu, the gap in r²SCAN with a U missed measured ones by 0.4 eV on average, and was from 1.0 too narrow to 0.4 too wide.", "r²SCAN+U can choose the wrong magnetic order, or give one to a crystal that really has none."], "values": {"is_altermagnet": true, "largest_spin_moment_within_a_sphere_μB": 0.57, "wave_type": "i", "mean_splitting_in_the_top_1_eV_of_filled_states_eV": 0.016, "mean_splitting_in_the_bottom_1_eV_of_empty_states_eV": 0.023, "largest_splitting_in_those_filled_states_eV": 0.18, "is_clearly_below_other_sorts_of_order": null, "best_other_order_less_best_altermagnet_meV_per_magnetic_atom": 19}, "structure": {"cell": {"a": 7.892}, "sites": [["Ba", "8e", 0.25, 0.25, 0.25], ["Cu", "6b", 0, 0.5, 0.5], ["Ti", "2a", 0, 0, 0], ["O", "6c", 0.25, 0, 0.5], ["O", "12f", 0.2528, 0, 0]], "relaxed_in": "r²SCAN+U (U = 3 eV on Cu and 1.4 eV on Ti)", "starting_structure": "a calculated one from the Materials Project"}, "ground_state": {"method": "r²SCAN+U", "program": "dft", "energy_above_hull_meV_per_atom": 20, "magnetic_order": "antiferromagnetic"}, "notes_on_the_results": {"notes": ["It is an altermagnet, of i-wave type. No translation or inversion takes one spin's atoms to the other's, but a fourfold screw rotation does. So the two spins' bands are split, with a sign that changes across six surfaces through Γ. Of the orders that were searched, the best that isn't an altermagnet lies 51 meV per Cu higher. That compares the best order of each sort on the structure and k-points of the search's rougher runs, and so leaves out what each gains by relaxing. An order that alternates from cell to cell is no altermagnet. For each of the 3 distinct ways to double the cell, the one that is most like this order was also run, with no atom moved from this order's own relaxed structure. The lowest of those, which alternates across the (100) planes, lies 19 meV per Cu higher. The energy that is given for the best other order counts the lowest of the doubled cells too.", "The splittings leave out spin–orbit coupling, and are between each band and the same band of the other spin at its k-point. A mean splitting is over a mesh of 251 k-points that is skewed to keep off the planes where symmetry allows no splitting. The largest splitting found in the top 1 eV of the filled states is 0.18 eV, between −0.62 and −0.44 eV from the valence top, at a point near k = (0.5, 0.17, 0). Bands are paired in order of energy, which understates a splitting where they cross. Here k is in the reciprocal axes of the conventional cell."]}, "run_times": {"this_property": ["r²SCAN+U single point with band energies (34 atoms, 5×5×5 k-mesh, bands at 125 k-points, spin-polarised): 1.7 min on 16 vCPUs (AMD EPYC).", "r²SCAN+U single point, 4 runs (spin-polarised): from 23 s (34 atoms, 4×4×4 k-mesh) to 89 s (68 atoms, 32 k-points) on 16 vCPUs (AMD EPYC), summing to 3.7 min.", "Together these used 87 vCPU-minutes."]}}